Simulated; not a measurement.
{"formula": "Ba3MgNb2O9", "space_group": "P-3m1", "property": "relaxed structure and ground state", "method": {"name": "LDA", "program": "dft", "in_general": "The crystal is relaxed with density functional theory in a plane-wave PAW code, using LDA, the local density approximation, with spin. DFT starts from a learned potential's guess (PET-MAD or PET-OMat) where that lies near the starting structure, and from the starting structure too where the guess goes far. A few collinear magnetic orders are tried wherever a moment survives, and the relaxation keeps the starting symmetry unless such an order lowers it. All this is at 0 K, for perfectly ordered crystals, without zero-point energy, spin–orbit coupling, a Hubbard U or long-range dispersion forces.", "caveats": ["Its PAW files were made for PBE, and in tests two programs' LDA formation energies typically differed by 0.01 eV per atom, and by 0.02 in oxides."]}, "values": {"volume_Å3_per_atom": 13.1, "density_g_per_cm3": 6.48, "formation_energy_eV_per_atom": -3.306, "band_gap_eV": 2.88, "least_direct_gap_eV": 3.05, "magnetic_order": "none"}, "structure": {"cell": {"a": 5.696, "c": 6.992}, "sites": [["Ba", "1a", 0, 0, 0], ["Ba", "2d", "1/3", "2/3", 0.3347], ["Mg", "1b", 0, 0, 0.5], ["Nb", "2d", "1/3", "2/3", 0.8216], ["O", "3e", 0.5, 0, 0], ["O", "6i", 0.1705, 0.8295, 0.6735]], "relaxed_in": "LDA", "starting_structure": "a measured one from the Crystallography Open Database", "before_relaxation": {"space_group": "P-3m1", "cell": {"a": 5.775, "c": 7.088}, "sites": [["Ba", "1a", 0, 0, 0], ["Ba", "2d", "1/3", "2/3", 0.3319], ["Mg", "1b", 0, 0, 0.5], ["Nb", "2d", "1/3", "2/3", 0.8208], ["O", "3e", 0.5, 0, 0], ["O", "6i", 0.1706, 0.8294, 0.6743]]}}, "measured": ["Measured at an unlisted temperature: a = 5.775 Å and c = 7.088 Å (Lufaso, Chemistry of Materials, 2004; COD 4000398). The relaxed volume is 4.0% smaller. In the measured cell, the relaxed fractional coordinates put every atom within 0.02 Å of its measured place."], "notes_on_the_results": {"notes": ["Relaxed Ba₃MgNb₂O₉: space group P-3m1, 15 atoms in the primitive cell, 13.10 Å³ per atom, 6.48 g/cm³", "Neighbours: Ba1 has 12 O (6 at 2.84 and 6 at 2.85 Å) [BaO₁₂ cuboctahedron]. Ba2 has 12 O (6 at 2.85 and 6 at 2.86 Å) [BaO₁₂ cuboctahedron]. Mg has 6 O at 2.07 Å [MgO₆ octahedron]. Nb has 6 O (3 at 1.91 and 3 at 2.06 Å) [NbO₆ octahedron, angles 87 to 93°]. O1 has 2 Nb at 2.06 Å (180° apart) and 4 Ba (2 at 2.85 and 2 at 2.86 Å). O2 has 1 Nb at 1.91 Å, 1 Mg at 2.07 Å and 4 Ba (1 at 2.84, 2 at 2.85 and 1 at 2.86 Å). The shortest Ba–Nb distance is 3.40 Å, Ba–Mg 3.49 Å and Mg–Nb 3.98 Å.", "Formation energy: −3.306 eV per atom, from bcc Ba (space group Im-3m), hcp Mg (space group P6_3/mmc), bcc Nb (space group Im-3m) and O₂ molecules.", "Magnetism: no moments survive from a start with parallel spins.", "Band gap (LDA): 2.88 eV, indirect, from A to Γ. The least direct gap is 3.05 eV, at Γ."]}, "run_times": {"this_calculation": ["LDA single point, 2 runs (15 atoms): 11 s (4×4×4 k-mesh, spin-polarised) and 12 s (243 k-points) on 4 vCPUs (Intel Xeon).", "LDA relaxation (15 atoms, 4×4×4 k-mesh, 8 steps): 13 s on 4 vCPUs (Intel Xeon).", "LDA single point with band energies, 2 runs (15 atoms, 4×4×4 k-mesh): 6 s (bands at 7 k-points) and 12 s (bands at 39 k-points) on 4 vCPUs (Intel Xeon).", "Together these used 3.6 vCPU-minutes."]}}